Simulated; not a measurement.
{"formula": "Ni2Cu2Zn", "space_group": "C2/m", "property": "optical response and colour of a metal", "method": {"name": "r²SCAN", "program": "dft", "known_error": "In our tests on 21 metals, its reflectance near 633 nm missed the measured one by 4 percentage points in the median, but by 19 to 28 in copper, TiN and AuAl₂, and in an earlier test by 38 in VN."}, "notes": ["The spectrum is that of independent particles, without local fields or spin–orbit coupling. The free electrons' damping isn't calculated, but taken as 0.1 eV. The transitions between bands are smeared by 0.1 eV, and their lifetimes, which would smooth peaks and dips, are left out.", "A reflectance is a flat surface's at normal incidence, and the colour is that of its mirror reflection in daylight. They and ε are means over polarisations. The film is free-standing and has that mean ε, and the sunlight is AM1.5G. The sphere is far smaller than the wavelength, and a value for a range is a mean over photon energy.", "r²SCAN puts the filled d bands of Cu too high, so any transitions from them begin too low, in a true metal by some tenths of an eV.", "The lowest plasmon is taken as the first energy at which ε₁ rises through zero with an ε₂ under 2, or under 5 if that zero is sharp. The strongest peak of energy loss can lie far higher. Over 8 eV ε₁ often grazes zero, so the plasmon can be many eV wide, and another zero could have counted. Its energy hasn't been tested against measurement."], "structure": {"cell": {"a": 7.924, "b": 3.589, "c": 5.596, "beta": 134.96}, "sites": [["Ni", "4i", 0.4001, 0, 0.2015], ["Cu", "4i", 0.1975, 0, 0.6008], ["Zn", "2a", 0, 0, 0]], "relaxed_in": "r²SCAN", "starting_structure": "a calculated one from the Alexandria database"}, "values": {"unscreened_plasma_energy_of_free_electrons_eV": 5.85, "least_unscreened_plasma_energy_over_polarisations_eV": 5.63, "polarisation_of_plasmon_and_onset": "none, as they are those of the mean ε", "lowest_plasmon_eV": 11.12, "interband_onset_eV": null, "reflectance_percent": {"450 nm": 56, "550 nm": 58, "633 nm": 62, "650 nm": 62}, "permittivity_at_633_nm": {"ε1": -7.5, "ε2": 18}, "interband_ε2": {"0.5 eV": 44, "0.75 eV": 31, "1 eV": 26, "1.25 eV": 23, "1.5 eV": 23, "2 eV": 17, "3 eV": 11, "5 eV": 8.3}, "plasmonic_quality_−ε1/ε2_at_633_nm": 0.41, "colour_CIELAB": {"L*": 81, "a*": 2, "b*": 2, "C*": 3}, "sunlight_absorbed_by_an_opaque_piece_percent": 35, "daylight_through_a_10_nm_film_percent": 26, "width_of_hyperbolic_range_eV": 0.0, "absorption_of_a_small_sphere_in_water_um2_per_um3": {"400 to 700 nm": 18, "700 to 1350 nm": 5.1}, "mean_interband_ε2_from_800_to_2500_nm": 28}, "ground_state": {"method": "r²SCAN", "program": "dft", "energy_above_hull_meV_per_atom": 44, "magnetic_order": "none"}, "notes_on_the_results": {"notes": ["The free electrons' plasma energy is 5.85 eV (6.2 at 5° from a, 5.7 along b and 5.6 nearly perpendicular to the ab plane). The mean ε₁ first rises through zero at 4.42 eV, but with an ε₂ of 6.4 that is too damped to count as a plasmon. The lowest zero that is sharp, or has little loss, is the plasmon at 11.12 eV.", "Up to 8 eV, the mean ε₂ of the transitions between bands has a local peak of 8.3 at 5.0 eV. It is already over 1 at 0.3 eV, the lowest energy that is looked at, so no onset is given. A clear window, in which it stays under 1 just above the plasmon, is looked for only where the plasmon lies under 5 eV.", "At 633 nm, depending on the polarisation, the reflectance runs from 60 to 64%, a contrast of 4 points.", "Between 0.5 and 5 eV, a small sphere of it in water absorbs with its most prominent peak at 4.12 eV, where its cross-section for each volume is 65 μm² per μm³ and ε is −1.4 + 5.7i for the polarisation that absorbs most. The sphere's plasmon needs ε₁ near −3.5 and a small ε₂.", "From 4.32 eV to 4.98 eV, ε₁ is negative for one polarisation and positive for another. But to count as hyperbolic it has to be larger in size than ε₂ in both, and no such range is 0.05 eV wide. Within that stretch it comes nearest at 4.42 eV, where ε is −0.61 + 6.4i at 13° from c and 0.59 + 6.2i along b."]}, "run_times": {"this_property": ["r²SCAN single point with independent-particle optics (5 atoms, 1,152 k-points, 576-point k-mesh for the optics, 75 bands, k·p interpolation between the k-points): 2.2 min on 4 vCPUs (AMD EPYC)."]}}